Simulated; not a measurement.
{"formula": "Rb3Pm2SmS6", "space_group": "C2/m", "property": "refractive index and optical absorption", "method": {"name": "r²SCAN+rVV10 by independent particles, moved to HSE06's gap, without excitons, local fields, phonons or spin–orbit coupling", "program": "our DFT code", "known_error": "We have no test with 4f electrons held in the core, and in our tests on 54 other crystals with direct gaps over 1.2 eV, it missed the refractive index measured below the gap by 3% on average."}, "notes": ["The 4f electrons of Pm and Sm are held in the core, so every transition from or to them is missing, and the real crystal can absorb light below these onsets.", "The onsets share the error of HSE06's gap. In our tests on six semiconductors with 4f electrons in the core, HSE06's gap was narrower than the measured one, mostly an edge of absorption, by 0.35 eV on average and by up to 0.6.", "Coordinates of k are in the reciprocal axes of the conventional cell.", "The remaining notes are on the crystal's structure and ground state.", "Pm and Sm are calculated as trivalent, with their 4f electrons held in the core, so those moments and levels are left out. Their PAW files are pslibrary's, regenerated with an added f projector that was set by agreement with VASP.", "Sm's empty 4f level may really lie below the conduction band, and narrow the gap.", "The gap in r²SCAN+rVV10 is usually too narrow, unless a real 4f level lies inside it."], "structure": {"cell": {"a": 7.19, "b": 12.452, "c": 7.994, "beta": 107.45}, "sites": [["Rb", "2a", 0, 0, 0], ["Rb", "4g", 0, 0.333, 0], ["Pm", "4h", 0, 0.1666, 0.5], ["Sm", "2d", 0, 0.5, 0.5], ["S", "4i", 0.2345, 0, 0.6985], ["S", "8j", 0.232, 0.3341, 0.6984]], "relaxed_in": "r²SCAN+rVV10", "starting_structure": "a calculated one from the Alexandria database"}, "values": {"refractive_index_at_long_wavelengths": 2.16, "electronic_permittivity": 4.67, "refractive_index_at_589_nm": 2.27, "refractive_index_at_589_nm_by_polarisation": {"perpendicular to the ab plane": 2.18, "along a": 2.31, "along b": 2.31}, "birefringence_at_long_wavelengths": 0.102, "birefringence_at_589_nm": 0.129, "abbe_number": 14, "onset_of_direct_absorption_at_1_per_μm_eV": 3.63, "onset_above_band_gap_eV": 0.5, "onset_of_direct_absorption_at_10_per_μm_eV": 3.73, "direct_absorption_at_589_nm_per_μm": 0, "efficiency_of_an_ideal_solar_cell_0.5_μm_thick_by_direct_absorption_percent": 0.7}, "ground_state": {"method": "r²SCAN+rVV10", "program": "our DFT code", "energy_above_hull_meV_per_atom": 0, "magnetic_order_without_4f_moments": "none"}, "notes_on_the_results": {"notes": ["Every transition is moved up by 0.62 eV, which makes the least direct gap 3.46 eV, as in HSE06. The band gap in HSE06 is 3.13 eV, and without phonons nothing is absorbed between the two.", "The transition across r²SCAN+rVV10's least direct gap, at a point near k = (0.51, 0.34, −0.45), is forbidden or nearly so: its Kane energy 2|p|²/m is under 0.01 eV. The first transition at that point whose mean Kane energy is 1 eV or more lies 0.23 eV higher.", "The polarisations' onsets lie close together: their spread, from where one reaches 1 per μm to where all do, is 0.02 eV.", "Up to 10 eV, the mean ε₂, smoothed by 0.1 eV, has peaks of 6.4 at 4.5 eV and 7.9 at 7.1 eV.", "Sunlight (AM1.5G) offers 1.2 mA/cm² above the band gap of 3.13 eV, of which a film 500 nm thick on a mirror, with no reflection at its front, absorbs 0.3 by direct transitions. With only the radiative loss of a perfect absorber with that gap, a film's efficiency would be 0.7%. With so indirect a gap a real film also absorbs with a phonon's help, as silicon does, and could be far more efficient."]}, "run_times": {"this_property": ["Our DFT code, HSE06 single point with band energies (12 atoms, 30 k-points, bands at 5 k-points): 3.4 min on 16 vCPUs (Intel Xeon).", "Our DFT code, r²SCAN+rVV10 single point with independent-particle optics (12 atoms, 48 k-points, 124 bands, k·p interpolation between the k-points): 89 s on 4 vCPUs (Intel Xeon).", "Our DFT code, r²SCAN+rVV10 single point with independent-particle optics (12 atoms, 48 k-points, 1 k-point for the optics, 41 empty bands): 69 s on 4 vCPUs (Intel Xeon).", "Together these used 64 vCPU-minutes."]}}